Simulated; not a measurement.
{"formula": "LaMnGa6", "space_group": "P4/mmm", "property": "electric field gradients and quadrupole couplings", "method": {"name": "r²SCAN", "program": "dft", "known_error": "In our tests on 74 crystals, none a known magnet or with a U, 83 quadrupole couplings lay typically 10% from the measured ones, but small ones can be far off, and in four salts with nearly degenerate d orbitals Fe's Mössbauer splittings were mostly 1.6 to 3 times too large."}, "notes": ["The gradients are for atoms at rest. Vzz is the tensor's principal value of largest size. A coupling is the size of eQVzz/h, for the isotope's tabulated quadrupole moment Q (Stone, IAEA, INDC(NDS)-0833, 2021). A site's number counts its element's sites in the structure's order.", "The gradients are those of the magnetic state, whose order, uneven filling of the orbitals or slight distortion can give a site a gradient or an asymmetry that the structure's symmetry forbids. Where it makes a site's atoms differ, the largest is given. An NQR line leaves out the hyperfine field of that order, which would split it.", "The remaining notes are on the crystal's structure and ground state.", "r²SCAN can give a metal moments that are too large, or that the real one lacks, and can choose the wrong order."], "caution": "Some of these results are doubtful; see the notes after them.", "structure": {"cell": {"a": 4.281, "c": 8.277}, "sites": [["La", "1a", 0, 0, 0], ["Mn", "1b", 0, 0, 0.5], ["Ga", "2h", 0.5, 0.5, 0.1474], ["Ga", "4i", 0, 0.5, 0.3267]], "relaxed_in": "r²SCAN", "starting_structure": "a calculated one from the Alexandria database"}, "values": {"sites": {"La": {"Vzz_1e21_V_per_m2": 6.43, "asymmetry": 0.0, "isotope": "139La", "quadrupole_coupling_size_MHz": 32.0, "highest_NQR_line_MHz": 6.87}, "Mn": {"Vzz_1e21_V_per_m2": -3.56, "asymmetry": 0.0, "isotope": "55Mn", "quadrupole_coupling_size_MHz": 28.4, "highest_NQR_line_MHz": 8.52}, "Ga1": {"Vzz_1e21_V_per_m2": 0.04, "asymmetry": 0.0, "Vzz_axis": "along c (towards a neighbouring Ga)", "isotope": "69Ga", "quadrupole_coupling_size_MHz": 0.171, "highest_NQR_line_MHz": 0.086}, "Ga2": {"Vzz_1e21_V_per_m2": 5.9, "asymmetry": 0.01, "Vzz_axis": "at right angles to c", "isotope": "69Ga", "quadrupole_coupling_size_MHz": 24.4, "highest_NQR_line_MHz": 12.2}}}, "ground_state": {"method": "r²SCAN", "program": "dft", "energy_above_hull_meV_per_atom": 31, "magnetic_order": "ferromagnetic"}, "notes_on_the_results": {"notes": ["At Ga1, a coarser mesh of k-points changes the gradient by 95%.", "By Löwdin's projections, Ga1's p orbital along the axis of Vzz holds 0.73 electrons, and the two across it 0.75 each on average; Ga2's p orbital along the axis of Vzz holds 0.59 electrons, and the two across it 0.76 each on average. These counts move charge from anions to cations, so they compare only between sites with like neighbours, and to about 0.03 electron. In our tests an imbalance of under 0.2 electron followed the gradient poorly.", "At La and Mn, a coarser mesh of k-points may change the gradient by up to a quarter, or by 0.04 × 10²¹ V/m² where it is small."]}, "run_times": {"this_property": ["r²SCAN single point with electric field gradients, 2 runs (8 atoms, spin-polarised): 26 s (1,210 k-points) and 44 s (2,560 k-points) on 16 vCPUs (AMD EPYC).", "r²SCAN single point (8 atoms, 576 k-points, spin-polarised): 61 s on 4 vCPUs (AMD EPYC).", "Together these used 23 vCPU-minutes."]}}